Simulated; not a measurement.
{"formula": "Ba4Sb2O", "space_group": "I4/mmm", "property": "Mössbauer parameters", "of": {"nucleus": "121Sb"}, "method": {"name": "r²SCAN+rVV10", "program": "dft", "known_error": "In our tests its isomer shifts missed 16 measured ones by 0.5 mm/s on average, and its quadrupole couplings missed 83 measured ones of various elements, three of them Sb's, by 10% in the median."}, "notes": ["The parameters are for atoms at rest. The coupling is eQVzz, for a tabulated quadrupole moment Q of −543 mb (Stone, IAEA, INDC(NDS)-0833, 2021).", "The isomer shift is against InSb, from the density at the nucleus by a straight line that is fitted to measured shifts. In our tests that line put InSb itself at +0.47 mm/s, and not at zero. How well it ranks similar crystals hasn't been tested.", "Spin–orbit coupling is left out, which can move the gradients at and beside Sb. In our tests it moved some heavy elements' by next to nothing, and Bi's in Bi₂Se₃ by over half.", "The remaining notes are on the crystal's structure and ground state.", "Without spin–orbit coupling, a narrow gap in r²SCAN+rVV10 of a compound of Sb, Te, Hg or Tl can be too wide as well as too narrow.", "With spin–orbit coupling a gap in r²SCAN+rVV10 is usually too narrow, so it needn't be nearer the real one than the gap without."], "structure": {"cell": {"a": 5.247, "c": 18.236}, "sites": [["Ba", "4c", 0, 0.5, 0], ["Ba", "4e", 0, 0, 0.1704], ["Sb", "4e", 0, 0, 0.3623], ["O", "2a", 0, 0, 0]], "relaxed_in": "r²SCAN+rVV10", "starting_structure": "a calculated one from the Materials Project"}, "values": {"sites": {"Sb": {"isomer_shift_mm_per_s": 1.29, "quadrupole_coupling_mm_per_s": 2.15, "Vzz_1e21_V_per_m2": -4.91, "asymmetry": 0, "Vzz_axis": "along c (towards a neighbouring Ba)"}}}, "ground_state": {"method": "r²SCAN+rVV10", "program": "dft", "energy_above_hull_meV_per_atom": 0, "magnetic_order": "none"}, "notes_on_the_results": {"notes": ["By Löwdin's projections, Sb's valence shell holds 1.53 s and 4.02 p electrons, of which the p orbital along the axis of Vzz holds 1.35 electrons, and the two across it 1.33 each on average. These counts move charge from anions to cations, so they compare only between sites with like neighbours, and to about 0.03 electron. So small an imbalance says little about the gradient. In a few test crystals an s electron was worth about −19 mm/s of shift, and a p electron +1."]}, "run_times": {"this_property": ["r²SCAN+rVV10 single point with electric field gradients (7 atoms, 147 k-points): 12 s on 4 vCPUs (AMD EPYC).", "r²SCAN+rVV10 single point (7 atoms, 147 k-points): 22 s on 4 vCPUs (AMD EPYC).", "Together these used 2.3 vCPU-minutes."]}}